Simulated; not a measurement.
{"formula": "CrTi2(PO4)3", "space_group": "C2/c", "property": "altermagnetism and spin splitting", "method": {"name": "r²SCAN+U (U = 1 eV on Cr and 1.4 eV on Ti)", "program": "dft", "known_error": "Its classing of a given order agreed with a second analysis for all 137 antiferromagnets in our tests, so it is as sure as the calculated order and structure."}, "notes": ["These values belong to the calculated collinear order, which may well not be the real one, and another order would have others.", "The remaining notes are on the crystal's structure and ground state.", "In our tests on oxides, the gap in r²SCAN with a U missed measured ones by 0.5 eV on average, and was about as often too wide as too narrow.", "r²SCAN+U can choose the wrong magnetic order, or give one to a crystal that really has none.", "With a U, an order of the d orbitals can distort a crystal far more than it really does."], "caution": "The crystal's structure or ground state is in some doubt; see the notes after the results.", "values": {"is_altermagnet": false, "largest_spin_moment_within_a_sphere_μB": 3.23}, "structure": {"cell": {"a": 14.885, "b": 8.639, "c": 8.415, "beta": 124.34}, "sites": [["Cr", "4c", 0.25, 0.25, 0], ["Ti", "8f", 0.1053, 0.2494, 0.5676], ["P", "4e", 0, 0.5435, 0.25], ["P", "8f", 0.1451, 0.1076, 0.2402], ["O", "8f", 0.0353, 0.1553, 0.0627], ["O", "8f", 0.0578, 0.443, 0.4304], ["O", "8f", 0.0889, 0.3511, 0.7672], ["O", "8f", 0.1569, 0.1622, 0.4232], ["O", "8f", 0.1602, 0.0686, 0.756], ["O", "8f", 0.2333, 0.1821, 0.2204]], "relaxed_in": "r²SCAN+U (U = 1 eV on Cr and 1.4 eV on Ti)", "starting_structure": "a calculated one from the Materials Project"}, "ground_state": {"method": "r²SCAN+U", "program": "dft", "energy_above_hull_meV_per_atom": 40, "magnetic_order": "antiferromagnetic", "kind_of_order_is_decided_in_this_method": false}, "notes_on_the_results": {"notes": ["In the calculated order, spins are opposed in all of the Cr–Ti pairs at 3.01 Å. The real crystal's pattern can be another.", "It isn't an altermagnet, since a translation takes one spin's atoms to the other's, which makes the two spins' bands the same at every k-point. Of the orders that were searched, the best altermagnet lies 47 meV per Cr or Ti atom higher. That compares the best order of each sort on the structure and k-points of the search's rougher runs, and so leaves out what each gains by relaxing.", "The remaining notes are on the crystal's structure and ground state.", "The crystal's relaxation began in space group R-3c with 36 atoms in the primitive cell, and didn't keep that symmetry.", "The magnetic order is undecided, since the lowest states are too close to rank with confidence."]}}